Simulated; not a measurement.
{"formula": "InRuF6", "space_group": "R-3", "property": "magnetic ordering temperature, exchange couplings and magnons", "method": {"name": "r²SCAN fit to collinear orders' energies, with a classical Monte Carlo", "program": "The DFT code and UppASD 6.0.2", "known_error": "On insulators in our tests, it came within a quarter of the measured ordering temperature for 8 of 17, and was mostly too high."}, "notes": ["These values belong to the calculated collinear order, which may well not be the real one, and another order would have others.", "The couplings are from the energies of collinear orders, with the relaxed crystal held. 18 runs were made, in cells of up to 32 atoms. The k-meshes have 48 to 108 points.", "The model leaves out anisotropy, which can hold a collinear order against a small gain.", "The Curie–Weiss temperature is much rougher than an ordering temperature, and can have the wrong sign where couplings compete.", "A coupling's neighbours are the number of such pairs that an atom of its first site has, on average.", "With the same couplings, quantum spins S would have mean-field and Curie–Weiss temperatures (S + 1)/S times as large as these classical ones.", "The remaining notes are on the crystal's structure and ground state.", "r²SCAN can choose the wrong magnetic order, or give one to a crystal that really has none."], "caution": "Some of these results are doubtful; see the notes after them.", "values": {"curie_temperature_K": null, "mean_field_temperature_K": null, "curie_weiss_temperature_K": -0.84, "model_keeps_the_order": false, "magnon_bandwidth_meV": null, "mean_spins_with_what_they_induce_μB": {"Ru": 1.0}, "chief_couplings": [{"pair": "Ru–Ru", "distance_Å": 5.12, "neighbours": 6, "J_meV": 0.01}, {"pair": "Ru–Ru", "distance_Å": 5.57, "neighbours": 6, "J_meV": -0.05}, {"pair": "Ru–Ru", "distance_Å": 7.57, "neighbours": 6, "J_meV": 0.0}, {"pair": "Ru–Ru", "distance_Å": 9.14, "neighbours": 6, "J_meV": 0.0}]}, "structure": {"cell": {"a": 5.125, "c": 14.162}, "sites": [["In", "3a", 0, 0, 0], ["Ru", "3b", 0, 0, 0.5], ["F", "18f", 0.0106, 0.3561, 0.2488]], "relaxed_in": "r²SCAN", "starting_structure": "a calculated one from the Alexandria database"}, "ground_state": {"method": "r²SCAN", "program": "dft", "energy_above_hull_meV_per_atom": 28, "magnetic_order": "ferromagnetic", "kind_of_order_is_decided_in_this_method": false}, "notes_on_the_results": {"notes": ["They are fitted to E = −Σ J e·e over pairs of unit vectors, so a positive J favours parallel spins. There are 6 couplings, out to 9.1 Å, which take in those of longer bonds. Of the couplings, 2 are too small to tell from none, and taken as none. The fit misses the energies by 0.00 meV per spin, where those energies span 0.29 meV per spin. One of the orders lies 0.29 meV per spin below the calculated order.", "All of one atom's couplings add up to: Ru −0.22 meV.", "Cooled in UppASD, the model ends in another collinear order, 0.29 meV per spin below this order. In that state the Ru–Ru pairs at 5.57 Å that are parallel in this order have a mean cosine of −1.00, and the Ru–Ru pairs at 7.57 Å that are parallel in this order have a mean cosine of −1.00.", "In a classical Monte Carlo (UppASD) the cooled state orders at 1.1 K, against 1.4 K in mean field. Since that state isn't the collinear order that was calculated, neither of its temperatures is given as a value.", "The remaining notes are on the crystal's structure and ground state.", "The magnetic order is undecided, since the lowest states are too close to rank with confidence.", "Without a U, the gap in r²SCAN of a compound with moments on an open d shell can be several times too narrow.", "The ground state leaves out spin–orbit coupling, which is strong on Ru, and can change or remove the moments, and with them the order and any gap."]}, "run_times": {"this_property": ["r²SCAN single point, 2 runs (16 atoms, 98 k-points, spin-polarised): 13 to 15 s each on 4 vCPUs (AMD EPYC).", "r²SCAN single point, 16 runs (spin-polarised): from 9 s (16 atoms, 90 k-points) to 24 s (32 atoms, 48 k-points) on 16 vCPUs (AMD EPYC), summing to 4.8 min.", "UppASD, classical Heisenberg Monte Carlo temperature scan with the model's ground state (1 spin and 12 couplings per cell, supercells of some thousands of spins): 20 s on 16 vCPUs (Intel Xeon).", "Together these used 85 vCPU-minutes."]}}